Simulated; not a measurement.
{"formula": "Nb7Co6", "space_group": "R-3m", "property": "plasma frequency and Fermi velocity", "method": {"name": "r²SCAN", "program": "The DFT code and BoltzTraP2 26.3.1", "known_error": "In our tests on 28 metals, its plasma frequencies missed the measured ones by 13% in the median and were mostly too high, most of all in the magnets Fe and FeSn, at 1.7 and 2.6 times the measured."}, "notes": ["BoltzTraP2 interpolated the bands from 2341 irreducible k-points. The sums over the Fermi surface are at 300 K, without spin–orbit coupling. The plasma frequency is Drude's, unscreened. All electrons are taken to have one mean free path λ, which isn't calculated. Correlations that make electrons heavier are left out.", "These are the figures of the magnetic order that is given, and can change much with that order.", "The remaining notes are on the crystal's structure and ground state.", "r²SCAN puts the magnetic metals Cr, Fe and Co too low in energy beside many of their compounds, so one that has been made can seem unstable, most of all where that element is among its competing phases.", "r²SCAN can give a metal moments that are too large, or that the real one lacks, and can choose the wrong order."], "caution": "The crystal's structure or ground state is in some doubt; see the notes after the results.", "structure": {"cell": {"a": 4.969, "c": 26.214}, "sites": [["Nb", "3a", 0, 0, 0], ["Nb", "6c", 0, 0, 0.1654], ["Nb", "6c", 0, 0, 0.3464], ["Nb", "6c", 0, 0, 0.4505], ["Co", "18h", 0.1626, 0.8374, 0.7452]], "relaxed_in": "r²SCAN", "starting_structure": "a calculated one from the Materials Project"}, "values": {"plasma_frequency_eV": 2.13, "rms_fermi_velocity_1e5_m_per_s": 1.58, "resistivity_times_mean_free_path_1e-16_ohm_m2": 18.8, "lowest_plasma_frequency_eV": 2.01, "highest_plasma_frequency_eV": 2.19, "resistivity_times_mean_free_path_along_best_axis_1e-16_ohm_m2": 17.8, "resistivity_times_mean_free_path_along_worst_axis_1e-16_ohm_m2": 21.1}, "ground_state": {"method": "r²SCAN", "program": "dft", "energy_above_hull_meV_per_atom": 41, "magnetic_order": "antiferromagnetic"}, "notes_on_the_results": {"notes": ["The plasma frequency is 2.19 eV in the ab plane and 2.01 along c, with a root mean square of 2.13.", "The resistivity times λ is 17.8 × 10⁻¹⁶ Ω m² in the ab plane and 21.1 along c, with a harmonic mean of 18.8.", "The remaining notes are on the crystal's structure and ground state.", "In its magnetic order, a distortion strains the crystal by up to 1.7% and shifts atoms by up to 0.01 Å, which is averaged out in the structure that is given."]}, "run_times": {"this_property": ["r²SCAN single point with band energies, 13 runs (13 atoms, 500 k-points, spin-polarised): from 2.4 min (bands at 113 k-points) to 8.1 min (bands at 430 k-points) on 16 vCPUs, summing to 60 min.", "BoltzTraP2, band interpolation and Boltzmann transport, 4 runs (13 atoms, 18 bands): from 5 s (113 irreducible k-points) to 29 s (2,341 irreducible k-points) on 4 vCPUs (Intel Xeon), summing to 48 s.", "Together these used 16 vCPU-hours."]}}